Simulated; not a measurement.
{"material": "ZrO2 with Ba on 3.12% of the cation sites and compensating vacancies on 1.56% of the O sites, stress-free", "wanted": "its permittivity, stiffness and piezoelectric constants", "series": ["Fluorite oxides with 1 Ba on cation sites and 1 anion vacancy, in a cell of 32 formula units, stress-free: the host changes", "ZrO2 with 1 X on cation sites and 1 anion vacancy, in a cell of 32 formula units, stress-free: the element X changes", "ZrO2 with n Ba on cation sites and n anion vacancies, in a cell of 32 formula units, stress-free: the number n changes"], "method": "Plane-wave PAW DFT in our DFT code, at 0 K, in a neutral periodic cell of 32 formula units, Zr31BaO63, with a smooth cutoff centred at 570 eV (510 in HSE06). Structures were searched with the learned potential PET-MAD, and relaxed on the forces of r²SCAN+rVV10. The cations are in one fixed quasi-random arrangement. Vacancies and guest anions are on the lowest sites that a search of each stress-free phase found. The search for the tetragonal phase leans against forms in which Hf and Zr lose their eighth bond, so such a form can lie lower. The cell's edges are relaxed and its angles held, but for the monoclinic one. Values in r²SCAN, PBEsol, LDA and HSE06 are each relaxed again in that functional, on its own lattice. Gaps are between the last filled and the first empty level on four k-points that include Γ, after a search for lower electronic states. Optical permittivities and Born charges are by perturbation theory, on k-points that our DFT code refines. The ions' harmonic response, the stiffness and the Berry phases are by finite differences on the k-point (¼, ¼, ¼), and in HSE06 on those four points.", "definitions": "Permittivities are relative and at fixed strain, stiffnesses are at fixed field, and piezoelectric constants are the proper ones. All are those of one domain, with no part from moving walls, hopping defects or a change of phase. Axes 1, 2 and 3 are x, y and z, which lie along or near each cell's a, b and c. In the polar phase a is the long axis, and c points along the polarisation as counted from the fluorite structure. The tetragonal phase has a cell like the fluorite's, and its fourfold axis is that of its largest shift, which is usually a. d33f is along c, with the plane across it clamped. A mean is a third of the trace. The effective polar frequency is that at which one vibration with all the Born charges' strength would give the ions' part of the permittivity. The shifts are means along axis 3, for a field or a strain along it, and linearity is tested only there. Coordinations are Hoppe's effective ones.", "known_errors": ["Mean errors of r²SCAN+rVV10 against measurements at room temperature, with marks that were set beforehand: monoclinic and polar fluorites' static permittivity, 17% on 4 values (mark 25%); bulk yttria-stabilised zirconia's static permittivity, 21% on 4 values (mark 20%) and 44% on 1 change with doping, which misses; doped tetragonal and cubic films' static permittivity, 41% on 6 values (mark 25%), which misses; yttria-stabilised zirconia's optical permittivity, 9% on 1 value (mark 10%).", "For HfO2 and its alloys alone, the sizes were off by these amounts: static permittivity −31 to +145% (8 values).", "For ZrO2 and its alloys alone, the sizes were off by these amounts: static permittivity −11 to +27% (6 values); optical permittivity +9% (1 value).", "Laboratories differ by up to about half on these permittivities. Stiffnesses, piezoelectric constants, strained films and uncompensated vacancies weren't checked against measurements.", "Against denser k-meshes, in one or two doped cells, the semilocal permittivities, stiffnesses and e33 moved by 0.2% at most, and the shears' e by under 2%, but the one k-point splits tetragonal HfO2's two equal principal values by up to 6%.", "In 16 polar cells VASP, along our DFT code's patterns of shifts, differed on average by 2.9% in the ions' part of ε33, 3.7% in e33 and 0.6% in C33.", "In 3 doped hafnias, the standard deviation between two or three quasi-random arrangements was 0 to 2% in the monoclinic phase's mean static permittivity, 1 to 5% in the polar one's, 18 to 39% in the tetragonal one's and 7 to 43% in e33.", "In 5 doped zirconias, the standard deviation between two or three quasi-random arrangements was 0 to 1% in the monoclinic phase's mean static permittivity, 1 to 10% in the polar one's, 2 to 7% in the tetragonal one's and 3 to 32% in e33."], "doubts": ["Some of these results are doubtful; see the notes after them."], "phases": {"polar orthorhombic (Pca2₁)": {"mean_static_permittivity": {"r²SCAN+rVV10": 25.3, "r²SCAN": 26.2, "PBEsol": 26.7, "LDA": 24.9, "HSE06": 25.3}, "static_permittivity_11_22_33": {"r²SCAN+rVV10": [21.9, 26.4, 27.7], "r²SCAN": [22.5, 27.5, 28.6], "PBEsol": [23.2, 28.3, 28.5], "LDA": [21.7, 26.2, 26.8], "HSE06": [21.7, 26.5, 27.6]}, "mean_optical_permittivity": {"r²SCAN+rVV10": 5.03, "r²SCAN": 5.0, "PBEsol": 5.48, "LDA": 5.47, "HSE06": 4.65}, "e33_C_per_m2": {"r²SCAN+rVV10": -1.62, "r²SCAN": -1.42, "PBEsol": -1.53, "LDA": -1.8, "HSE06": -1.35}, "e31_C_per_m2": {"r²SCAN+rVV10": -1.64, "r²SCAN": -1.92, "PBEsol": -1.53, "LDA": -1.17, "HSE06": -2.01}, "e32_C_per_m2": {"r²SCAN+rVV10": -2.06, "r²SCAN": -2.05, "PBEsol": -1.95, "LDA": -1.91, "HSE06": -1.96}, "e15_C_per_m2": {"r²SCAN+rVV10": -0.26, "r²SCAN": -0.33, "PBEsol": -0.26, "LDA": -0.17, "HSE06": -0.36}, "e24_C_per_m2": {"r²SCAN+rVV10": 0.64, "r²SCAN": 0.64, "PBEsol": 0.69, "LDA": 0.69, "HSE06": 0.55}, "d33_pm_per_V": {"r²SCAN+rVV10": -2.6, "r²SCAN": -1.7, "PBEsol": -2.5, "LDA": -3.7, "HSE06": -1.4}, "d31_pm_per_V": {"r²SCAN+rVV10": -2.3, "r²SCAN": -3.8, "PBEsol": -2.1, "LDA": -0.3, "HSE06": -4.5}, "d32_pm_per_V": {"r²SCAN+rVV10": -4.2, "r²SCAN": -4.0, "PBEsol": -4.1, "LDA": -4.1, "HSE06": -3.5}, "d15_pm_per_V": {"r²SCAN+rVV10": -3.2, "r²SCAN": -4.3, "PBEsol": -3.4, "LDA": -2.0, "HSE06": -4.8}, "d24_pm_per_V": {"r²SCAN+rVV10": 7.6, "r²SCAN": 7.8, "PBEsol": 8.7, "LDA": 8.2, "HSE06": 6.4}, "d33f_pm_per_V": {"r²SCAN+rVV10": -4.62, "r²SCAN": -3.99, "PBEsol": -4.49, "LDA": -5.18, "HSE06": -3.66}, "C11_C22_C33_GPa": {"r²SCAN+rVV10": [356, 349, 351], "r²SCAN": [333, 349, 356], "PBEsol": [345, 339, 341], "LDA": [380, 354, 349], "HSE06": [329, 366, 371]}, "C23_C13_C12_GPa": {"r²SCAN+rVV10": [114, 104, 134], "r²SCAN": [116, 97, 123], "PBEsol": [114, 106, 133], "LDA": [119, 121, 152], "HSE06": [120, 94, 122]}, "C44_C55_C66_GPa": {"r²SCAN+rVV10": [85, 83, 113], "r²SCAN": [83, 76, 108], "PBEsol": [79, 78, 107], "LDA": [84, 86, 116], "HSE06": [85, 75, 108]}, "Hill_bulk_and_shear_moduli_GPa": {"r²SCAN+rVV10": [195, 101], "r²SCAN": [190, 98], "PBEsol": [192, 96], "LDA": [207, 102], "HSE06": [192, 100]}, "gap_eV": {"r²SCAN+rVV10": 4.21, "r²SCAN": 4.22, "PBEsol": 3.69, "LDA": 3.69, "HSE06": 5.32}, "lattice_constants_A": {"r²SCAN+rVV10": [5.291, 5.062, 5.11], "r²SCAN": [5.308, 5.074, 5.126], "PBEsol": [5.276, 5.052, 5.098], "LDA": [5.232, 5.017, 5.057], "HSE06": [5.289, 5.062, 5.111]}, "what_explains_them_in_r²SCAN+rVV10": {"volume_per_cation_site_A3": 34.22, "density_g_per_cm3": 6.025, "by_element": {"Ba": {"coordination": 7.0, "bond_A": 2.6, "bader_charge_e": 1.53, "mean_born_charge_e": 2.86, "shift_against_O_pm_per_MV_per_cm": 0.6, "shift_against_O_pm_per_percent_of_strain": -1.81}, "Zr": {"coordination": 6.6, "bond_A": 2.144, "bader_charge_e": 2.68, "mean_born_charge_e": 5.35, "shift_against_O_pm_per_MV_per_cm": 0.96, "shift_against_O_pm_per_percent_of_strain": -1.19}, "O": {"coordination": 3.3, "bond_A": 2.143, "bader_charge_e": -1.34, "mean_born_charge_e": -2.68}}, "largest_shear_stress_that_the_held_shape_leaves_GPa": 0.3, "anions'_mean_polar_shift_A": 0.291, "vacancies'_and_guest_anions'_sites": [{"what": "anion vacancy", "bonded_sites": ["Ba", "Zr", "Zr"], "nearest_dopant_A": 2.0}], "effective_polar_frequency_per_cm": 300, "ions'_part_of_the_permittivity_33": {"linear": 22.8, "between fields of ±1 MV/cm": 22.8}, "with_the_ions_clamped": {"e33_C_per_m2": 0.61, "C33_GPa": 407}, "ions'_part_of_e33_C_per_m2": {"linear": -2.23, "between strains of ±0.5%": -2.23}}}, "tetragonal (P4₂/nmc)": {"mean_static_permittivity": {"r²SCAN+rVV10": 103.3, "r²SCAN": 71.4, "PBEsol": 138.9, "LDA": 50.3, "HSE06": 34.3}, "static_permittivity's_principal_values": {"r²SCAN+rVV10": [21.1, 84.1, 204.8], "r²SCAN": [21.4, 78.0, 114.6], "PBEsol": [23.2, 118.9, 274.5], "LDA": [23.1, 60.2, 67.6], "HSE06": [21.5, 36.1, 45.4]}, "mean_optical_permittivity": {"r²SCAN+rVV10": 5.06, "r²SCAN": 5.02, "PBEsol": 5.53, "LDA": 5.54, "HSE06": 4.66}, "gap_eV": {"r²SCAN+rVV10": 4.41, "r²SCAN": 4.45, "PBEsol": 3.85, "LDA": 3.8, "HSE06": 5.55}, "lattice_constants_A": {"r²SCAN+rVV10": [5.217, 5.107, 5.108], "r²SCAN": [5.244, 5.119, 5.12], "PBEsol": [5.195, 5.095, 5.095], "LDA": [5.128, 5.056, 5.056], "HSE06": [5.224, 5.113, 5.114]}, "share_of_Hf_and_Zr_with_eight_bonds_of_those_that_vacancies_allow": {"r²SCAN+rVV10": 0.92, "r²SCAN": 0.88, "PBEsol": 0.92, "LDA": 1.0, "HSE06": 0.33}, "no_value": {"r²SCAN+rVV10": "It's unstable against some strain, so nothing that rests on its stiffness is given."}, "what_explains_them_in_r²SCAN+rVV10": {"volume_per_cation_site_A3": 34.02, "density_g_per_cm3": 6.06, "by_element": {"Ba": {"coordination": 7.4, "bond_A": 2.577, "bader_charge_e": 1.53, "mean_born_charge_e": 2.83, "shift_against_O_pm_per_MV_per_cm": 4.77}, "Zr": {"coordination": 6.5, "bond_A": 2.149, "bader_charge_e": 2.69, "mean_born_charge_e": 5.42, "shift_against_O_pm_per_MV_per_cm": 3.82}, "O": {"coordination": 3.3, "bond_A": 2.151, "bader_charge_e": -1.35, "mean_born_charge_e": -2.71}}, "largest_shear_stress_that_the_held_shape_leaves_GPa": 0.9, "anions'_mean_tetragonal_shift_along_a_b_c_A": [0.27, 0.01, 0.01], "vacancies'_and_guest_anions'_sites": [{"what": "anion vacancy", "bonded_sites": ["Ba", "Zr", "Zr", "Zr"], "nearest_dopant_A": 2.1}], "effective_polar_frequency_per_cm": 137, "ions'_part_of_the_permittivity_33": {"linear": 134.5, "between fields of ±1 MV/cm": 91.4}}}, "monoclinic (P2₁/c)": {"mean_static_permittivity": {"r²SCAN+rVV10": 20.1, "r²SCAN": 20.6, "PBEsol": 21.1, "LDA": 19.8, "HSE06": 19.8}, "static_permittivity's_principal_values": {"r²SCAN+rVV10": [16.6, 21.5, 22.3], "r²SCAN": [17.1, 22.0, 22.7], "PBEsol": [17.4, 22.4, 23.4], "LDA": [16.3, 21.0, 22.1], "HSE06": [16.8, 20.9, 21.7]}, "mean_optical_permittivity": {"r²SCAN+rVV10": 4.87, "r²SCAN": 4.83, "PBEsol": 5.28, "LDA": 5.28, "HSE06": 4.49}, "Hill_bulk_and_shear_moduli_GPa": {"r²SCAN+rVV10": [159, 89]}, "gap_eV": {"r²SCAN+rVV10": 4.17, "r²SCAN": 4.16, "PBEsol": 3.61, "LDA": 3.62, "HSE06": 5.28}, "lattice_constants_A": {"r²SCAN+rVV10": [5.293, 5.125, 5.26], "r²SCAN": [5.333, 5.153, 5.256], "PBEsol": [5.3, 5.128, 5.238], "LDA": [5.244, 5.083, 5.208], "HSE06": [5.33, 5.153, 5.227]}, "what_explains_them_in_r²SCAN+rVV10": {"angles_deg": [90.0, 90.0, 98.8], "volume_per_cation_site_A3": 35.25, "density_g_per_cm3": 5.849, "by_element": {"Ba": {"coordination": 5.8, "bond_A": 2.553, "bader_charge_e": 1.54, "mean_born_charge_e": 2.9, "shift_against_O_pm_per_MV_per_cm": 0.66}, "Zr": {"coordination": 6.6, "bond_A": 2.14, "bader_charge_e": 2.68, "mean_born_charge_e": 5.29, "shift_against_O_pm_per_MV_per_cm": 0.6}, "O": {"coordination": 3.4, "bond_A": 2.142, "bader_charge_e": -1.34, "mean_born_charge_e": -2.65}}, "largest_shear_stress_that_the_held_shape_leaves_GPa": 0.3, "vacancies'_and_guest_anions'_sites": [{"what": "anion vacancy", "bonded_sites": ["Ba", "Zr", "Zr"], "nearest_dopant_A": 2.1}], "effective_polar_frequency_per_cm": 340, "ions'_part_of_the_permittivity_33": {"linear": 16.5, "between fields of ±1 MV/cm": 16.5}}}}, "changes": {"from": "ZrO2, stress-free", "the polar phase's mean static permittivity": {"r²SCAN+rVV10": 0.3, "r²SCAN": 0.4, "PBEsol": 0.3, "LDA": 0.4, "HSE06": 0.5, "methods_agree_on_the_sign": "yes"}, "the polar phase's e33, in C/m²": {"r²SCAN+rVV10": 0.04, "r²SCAN": 0.06, "PBEsol": 0.03, "LDA": -0.02, "HSE06": 0.06, "methods_agree_on_the_sign": "no"}, "the polar phase's d33 with its plane clamped, in pm/V": {"r²SCAN+rVV10": -0.19, "r²SCAN": -0.09, "PBEsol": -0.2, "LDA": -0.42, "HSE06": -0.1, "methods_agree_on_the_sign": "yes"}, "the tetragonal phase's mean static permittivity": {"r²SCAN+rVV10": 54.6, "r²SCAN": 14.6, "PBEsol": 87.4, "LDA": 10.1, "HSE06": -18.0, "methods_agree_on_the_sign": "no"}, "the monoclinic phase's mean static permittivity": {"r²SCAN+rVV10": 0.3, "r²SCAN": 0.5, "PBEsol": 0.5, "LDA": 0.3, "HSE06": 0.6, "methods_agree_on_the_sign": "yes"}}, "r²SCAN+rVV10_structure_of_the_polar_phase": {"cell_A": [[10.583, 0.0, 0.0], [0.0, 10.125, 0.0], [0.0, 0.0, 10.22]], "fractional_positions": {"Ba": "0.0078 0.0315 0.0106", "Zr": "0.9809 0.9895 0.5016; 0.0126 0.7599 0.7552; 0.0131 0.7561 0.2493; 0.9838 0.4829 0.9980; 0.9817 0.4963 0.5025; 0.0150 0.2605 0.7395; 0.0094 0.2662 0.2703; 0.7663 0.9880 0.7481; 0.7624 0.9879 0.2503; 0.7397 0.7607 0.0018; 0.7336 0.7583 0.5008; 0.7648 0.4890 0.7512; 0.7634 0.4917 0.2478; 0.7272 0.2560 0.9993; 0.7285 0.2552 0.4978; 0.4841 0.9872 0.9994; 0.4817 0.9877 0.5009; 0.5171 0.7566 0.7511; 0.5148 0.7571 0.2503; 0.4890 0.4944 0.9988; 0.4832 0.4913 0.4977; 0.5162 0.2564 0.7470; 0.5123 0.2565 0.2496; 0.2639 0.9849 0.7530; 0.2638 0.9858 0.2547; 0.2358 0.7533 0.9990; 0.2302 0.7574 0.5014; 0.2650 0.4934 0.7455; 0.2629 0.4907 0.2463; 0.2537 0.2626 0.9871; 0.2361 0.2553 0.4964", "O": "0.8636 0.8525 0.8706; 0.8814 0.8518 0.6239; 0.8655 0.8553 0.3781; 0.8745 0.8409 0.1325; 0.9330 0.5845 0.8211; 0.8145 0.5900 0.5714; 0.9305 0.5870 0.3217; 0.8148 0.5809 0.0662; 0.8666 0.3460 0.8744; 0.8816 0.3569 0.6226; 0.8623 0.3558 0.3769; 0.8879 0.3452 0.1257; 0.9300 0.0903 0.7763; 0.8077 0.0828 0.5512; 0.9354 0.0862 0.3050; 0.7910 0.0923 0.0752; 0.6154 0.8927 0.8767; 0.6314 0.8921 0.6248; 0.6132 0.8912 0.3755; 0.6306 0.8926 0.1257; 0.6821 0.6565 0.8191; 0.5645 0.6581 0.5686; 0.6817 0.6566 0.3202; 0.5679 0.6586 0.0714; 0.6153 0.3933 0.8725; 0.6327 0.3920 0.6238; 0.6127 0.3925 0.3735; 0.6335 0.3912 0.1247; 0.6786 0.1562 0.8183; 0.5622 0.1569 0.5698; 0.6775 0.1585 0.3185; 0.5490 0.1622 0.0662; 0.3698 0.8526 0.8763; 0.3813 0.8547 0.6271; 0.3648 0.8515 0.3770; 0.3870 0.8572 0.1256; 0.4322 0.5914 0.8205; 0.3162 0.5903 0.5694; 0.4298 0.5869 0.3161; 0.3163 0.5842 0.0685; 0.3714 0.3590 0.8671; 0.3844 0.3540 0.6195; 0.3620 0.3547 0.3690; 0.3865 0.3574 0.1200; 0.4243 0.0942 0.8252; 0.3125 0.0881 0.5709; 0.4291 0.0886 0.3215; 0.2906 0.0856 0.0693; 0.1277 0.8809 0.8704; 0.1291 0.8956 0.6247; 0.1133 0.8920 0.3773; 0.1458 0.8692 0.1365; 0.1798 0.6511 0.8219; 0.0653 0.6587 0.5750; 0.1817 0.6534 0.3270; 0.0709 0.6396 0.0785; 0.1205 0.3899 0.8746; 0.1354 0.3920 0.6225; 0.1154 0.3987 0.3760; 0.1315 0.3533 0.1218; 0.1737 0.1525 0.8270; 0.0616 0.1670 0.5525; 0.1782 0.1568 0.3150"}}, "notes_on_the_results": {"doubts": ["In HSE06 the tetragonal cell has distorted with the cell's own period, and only 33% of the Hf and Zr that could have eight bonds keep them. That can halve its permittivity. The other methods are in a less distorted form.", "In r²SCAN+rVV10 the tetragonal cell would deform if it were wholly free, so its permittivity is only that of a held cell. The other methods weren't tested for that.", "The tetragonal phase's ions don't respond linearly to fields of ±1 MV/cm in r²SCAN+rVV10, so its linear values may hold only for much smaller ones.", "The methods disagree widely on the tetragonal phase's mean static permittivity: from 34.3 to 138.9."]}, "run_times": ["one phase's search with PET-MAD, and its r²SCAN+rVV10 relaxations in our DFT code, 3 runs (95 atoms): 400 to 775 s each on 4 vCPUs (AMD EPYC).", "one phase's search with PET-MAD, and its r²SCAN+rVV10 relaxations in our DFT code, 3 runs (95 atoms): 798 to 1,360 s each on 8 vCPUs (AMD EPYC).", "r²SCAN+rVV10 relaxations and responses to fields and strains, for 3 phases, in our DFT code (95 atoms): 3,776 s on 8 vCPUs (AMD EPYC).", "the phases relaxed again in r²SCAN, in our DFT code, with steps from PET-MAD (95 atoms): 195 s on 4 vCPUs (AMD EPYC).", "r²SCAN relaxations and responses to fields and strains, for 3 phases, in our DFT code (95 atoms): 2,332 s on 8 vCPUs (AMD EPYC).", "the phases relaxed again in PBEsol, in our DFT code, with steps from PET-MAD (95 atoms): 139 s on 4 vCPUs (AMD EPYC).", "PBEsol relaxations and responses to fields and strains, for 3 phases, in our DFT code (95 atoms): 1,446 s on 8 vCPUs (AMD EPYC).", "the phases relaxed again in LDA, in our DFT code, with steps from PET-MAD (95 atoms): 171 s on 4 vCPUs (AMD EPYC).", "LDA relaxations and responses to fields and strains, for 3 phases, in our DFT code (95 atoms): 1,319 s on 8 vCPUs (AMD EPYC).", "HSE06 relaxations and responses to fields and strains, for 3 phases, in our DFT code (95 atoms): 355 s on one H200."]}